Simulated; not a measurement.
{"material": "amorphous Ge₀.₆Si₀.₄O₂ on GaN", "family": "amorphous insulators on GaN and silicon carbide", "design": {"channel": "GaN", "host": "Ge", "guest": "Si", "share": 0.4, "nitrogen": 0}, "what": "one cell of amorphous Ge₀.₆Si₀.₄O₂", "formula": "Ge23O76Si15", "method": "Quenched from the melt with the learned potential PET-MAD, which also gave the vibrations, and relaxed with its cell in r²SCAN (our DFT code). The gap with vibrations is from one snapshot, so its difference from the gap at rest is noisy. A gap is at Γ. It passes over one filled level for every 20 anions, and up to as many empty ones that are spread over fewer than ten atoms. The optical permittivity is from r²SCAN in VASP.", "check_against_measurements": {"summary": "Barriers for holes were compared with 18 photoemission values from three groups, mostly of simple oxides on GaN. A change of insulator within one group's values was 0.63 eV off, against 1.03 eV for predicting no change, but among the metal oxides alone it was hardly better than predicting no change. Barriers for electrons failed the same check (1.6 eV off, no better than no change), and oxynitrides, the interface's own dipole and the other properties are unchecked.", "properties": {"barrier for holes": {"bar": "missed, with an error in a change of 0.63 eV, where 0.5 was allowed and predicting no change gives 1.03", "least_change_taken_as_resolved": "0.65 eV"}}, "failed": {"barrier for electrons": "an error in a change of 1.63 eV, against a bar of 0.50 and 1.60 for predicting no change"}}, "known_limit": "Against 12 measured cases on GaN and SiC, ten of this method's conduction edges were within about 0.8 eV, as often high as low. MgO's was about 3 eV too low, and that of an oxide of Al and Ti 1.5 eV too high. So a change in the barrier for electrons between insulators was no better than predicting none.", "caveats": ["By our own rule, a cell is partly crystallised if its cations' strongest Bragg peak is over half a perfect crystal's. Glassy ones have 0.15 to 0.4 of it, and some lie between.", "The hybrid's gaps of these glasses can miss those of real films by about 2 eV either way. Silica's is 9.9 eV against a measured 8.9 (Afanas'ev and Stesmans, 2000), and MgO's barriers on GaN are 2.3 eV for holes and 0.1 for electrons, against a measured 1.2 and 2.8 (Supardan and colleagues, 2019)."], "quench_ps": 13.8, "partly_crystallised": false, "density_g_cm3": 2.849, "optical_permittivity_zz": 2.269, "gap_ev": {"r2scan": 3.956, "hse06": 5.161, "dielectric_dependent_pbe0": 7.971, "dielectric_dependent_pbe0_with_vibrations": 7.907}, "cations": {"Ge": {"anions_around": 4.043, "median_bond_angstrom": 1.746}, "Si": {"anions_around": 4.0, "median_bond_angstrom": 1.623}}, "largest_force_left_ev_angstrom": 0.022, "structure_from_learned_potential": {"lattice_angstrom": [[12.444, 0.0, 0.0], [0.0, 12.444, 0.0], [0.0, 0.0, 12.444]], "sites_fractional": [["O", 0.7125, 0.6137, 0.6786], ["O", 0.6112, 0.6038, 0.0917], ["O", 0.2478, 0.6578, 0.9188], ["Ge", 0.6931, 0.5801, 0.3639], ["O", 0.5553, 0.5829, 0.3322], ["Si", 0.3916, 0.9337, 0.9395], ["Ge", 0.2188, 0.711, 0.7936], ["O", 0.0589, 0.5394, 0.9742], ["O", 0.1271, 0.7487, 0.0758], ["O", 0.7492, 0.6469, 0.4745], ["O", 0.6309, 0.4333, 0.6215], ["O", 0.1864, 0.0745, 0.811], ["O", 0.2979, 0.2527, 0.8983], ["O", 0.549, 0.7157, 0.7865], ["O", 0.3385, 0.7121, 0.7223], ["Si", 0.7146, 0.3661, 0.2534], ["Ge", 0.3715, 0.2032, 0.6203], ["Si", 0.2127, 0.7738, 0.5102], ["O", 0.4469, 0.9211, 0.4197], ["Si", 0.7461, 0.4878, 0.656], ["O", 0.8481, 0.5252, 0.0002], ["Ge", 0.4295, 0.6102, 0.3832], ["Ge", 0.8294, 0.1489, 0.2356], ["Ge", 0.9567, 0.2002, 0.992], ["O", 0.3924, 0.673, 0.0855], ["O", 0.2552, 0.9181, 0.9761], ["O", 0.1971, 0.7984, 0.3817], ["O", 0.4532, 0.3152, 0.5984], ["Ge", 0.0358, 0.6757, 0.639], ["O", 0.916, 0.1181, 0.8825], ["O", 0.9619, 0.446, 0.3898], ["O", 0.8453, 0.8407, 0.3897], ["Ge", 0.7634, 0.4808, 0.8983], ["O", 0.2344, 0.2342, 0.6054], ["O", 0.8343, 0.457, 0.5653], ["O", 0.9046, 0.1474, 0.1071], ["Si", 0.3188, 0.5366, 0.5651], ["O", 0.9312, 0.7271, 0.7142], ["Ge", 0.9639, 0.4537, 0.0386], ["O", 0.23, 0.4577, 0.6171], ["O", 0.8275, 0.9469, 0.979], ["Ge", 0.5406, 0.4846, 0.113], ["O", 0.7489, 0.78, 0.8025], ["O", 0.793, 0.8441, 0.6051], ["O", 0.0054, 0.5756, 0.5487], ["Si", 0.3407, 0.5865, 0.17], ["Ge", 0.169, 0.2095, 0.8628], ["Ge", 0.6561, 0.7155, 0.1647], ["Ge", 0.1524, 0.9523, 0.8687], ["O", 0.5343, 0.7805, 0.2056], ["O", 0.4041, 0.8984, 0.8169], ["O", 0.2599, 0.6534, 0.5375], ["Si", 0.5094, 0.8302, 0.4889], ["O", 0.3306, 0.8508, 0.1747], ["Ge", 0.1509, 0.9242, 0.3328], ["Si", 0.9034, 0.938, 0.3259], ["O", 0.0232, 0.9433, 0.3778], ["O", 0.7247, 0.2394, 0.2744], ["O", 0.3656, 0.5026, 0.447], ["O", 0.6138, 0.3852, 0.1749], ["O", 0.1643, 0.8419, 0.7869], ["O", 0.6307, 0.8343, 0.4469], ["O", 0.0992, 0.1952, 0.9823], ["O", 0.4108, 0.0588, 0.9548], ["Si", 0.6725, 0.676, 0.787], ["Ge", 0.412, 0.1747, 0.8754], ["O", 0.2402, 0.0213, 0.3813], ["O", 0.9314, 0.3362, 0.9662], ["O", 0.0954, 0.7795, 0.5674], ["O", 0.3917, 0.0999, 0.5294], ["O", 0.0315, 0.3636, 0.5755], ["Si", 0.4352, 0.7899, 0.1241], ["O", 0.7094, 0.4408, 0.3634], ["Ge", 0.1602, 0.6198, 0.0223], ["O", 0.4623, 0.8598, 0.0167], ["Si", 0.8426, 0.8224, 0.7231], ["O", 0.4285, 0.5234, 0.639], ["O", 0.126, 0.6255, 0.735], ["Si", 0.554, 0.3645, 0.9062], ["O", 0.7338, 0.0507, 0.1665], ["O", 0.8041, 0.4475, 0.7673], ["O", 0.5125, 0.3977, 0.7878], ["O", 0.8523, 0.0555, 0.3413], ["O", 0.679, 0.5922, 0.8848], ["Si", 0.9123, 0.9875, 0.8933], ["O", 0.5244, 0.2387, 0.9231], ["O", 0.138, 0.9408, 0.192], ["Ge", 0.2077, 0.8571, 0.1082], ["O", 0.7431, 0.6632, 0.2609], ["Si", 0.9572, 0.4577, 0.5197], ["O", 0.4921, 0.4422, 0.9891], ["O", 0.4199, 0.486, 0.1851], ["O", 0.6816, 0.3716, 0.9309], ["O", 0.3364, 0.6474, 0.2853], ["O", 0.2256, 0.5508, 0.1242], ["Ge", 0.7926, 0.9359, 0.1148], ["Ge", 0.7576, 0.7892, 0.4816], ["Si", 0.5065, 0.4187, 0.6599], ["Ge", 0.3357, 0.9837, 0.4766], ["O", 0.7185, 0.8159, 0.0936], ["Ge", 0.9438, 0.3748, 0.2686], ["O", 0.0251, 0.4309, 0.1642], ["O", 0.8919, 0.9315, 0.7765], ["O", 0.5021, 0.8562, 0.6179], ["O", 0.1159, 0.306, 0.7748], ["O", 0.9024, 0.9032, 0.199], ["O", 0.8247, 0.4108, 0.198], ["O", 0.2805, 0.8781, 0.5571], ["Ge", 0.4504, 0.7951, 0.7317], ["O", 0.4149, 0.1419, 0.7397], ["O", 0.0329, 0.949, 0.937], ["Ge", 0.1526, 0.3432, 0.6423], ["O", 0.4537, 0.7137, 0.4742], ["O", 0.9414, 0.239, 0.2905]]}, "structure_after_r2scan": {"lattice_angstrom": [[12.716, -0.252, -0.262], [-0.252, 11.895, -0.009], [-0.262, -0.009, 12.756]], "sites_fractional": [["O", 0.7084, 0.6169, 0.6769], ["O", 0.6028, 0.5925, 0.0855], ["O", 0.2512, 0.6449, 0.9182], ["Ge", 0.6825, 0.5717, 0.365], ["O", 0.5459, 0.5634, 0.3427], ["Si", 0.3931, 0.9356, 0.9453], ["Ge", 0.2203, 0.7017, 0.7967], ["O", 0.0634, 0.5269, 0.9727], ["O", 0.1405, 0.738, 0.0753], ["O", 0.7373, 0.6478, 0.4729], ["O", 0.6237, 0.4288, 0.6208], ["O", 0.1819, 0.0785, 0.8222], ["O", 0.3048, 0.2668, 0.8831], ["O", 0.5521, 0.7187, 0.7826], ["O", 0.3364, 0.703, 0.7301], ["Si", 0.7137, 0.3584, 0.2513], ["Ge", 0.3523, 0.2022, 0.6222], ["Si", 0.2081, 0.7752, 0.5137], ["O", 0.4471, 0.9283, 0.4281], ["Si", 0.7393, 0.4855, 0.6585], ["O", 0.8553, 0.5372, 0.995], ["Ge", 0.4266, 0.6021, 0.387], ["Ge", 0.8486, 0.1484, 0.2208], ["Ge", 0.9776, 0.1973, 0.0061], ["O", 0.39, 0.6706, 0.0896], ["O", 0.2605, 0.9165, 0.9821], ["O", 0.1922, 0.7872, 0.3862], ["O", 0.4394, 0.3182, 0.6279], ["Ge", 0.0329, 0.6809, 0.6456], ["O", 0.9343, 0.119, 0.8936], ["O", 0.9411, 0.4503, 0.3986], ["O", 0.8193, 0.8456, 0.3737], ["Ge", 0.7626, 0.4959, 0.898], ["O", 0.2179, 0.2296, 0.6054], ["O", 0.8265, 0.4521, 0.5748], ["O", 0.9416, 0.1207, 0.1133], ["Si", 0.3181, 0.5384, 0.5669], ["O", 0.9338, 0.7291, 0.7215], ["Ge", 0.9619, 0.4639, 0.0455], ["O", 0.2337, 0.4575, 0.6245], ["O", 0.8402, 0.9294, 0.9706], ["Ge", 0.5358, 0.4647, 0.1106], ["O", 0.7457, 0.8055, 0.7715], ["O", 0.8283, 0.8513, 0.5885], ["O", 0.9909, 0.5841, 0.5519], ["Si", 0.3451, 0.5739, 0.1694], ["Ge", 0.1723, 0.2214, 0.8655], ["Ge", 0.6516, 0.7084, 0.1601], ["Ge", 0.1563, 0.9482, 0.8767], ["O", 0.5397, 0.7775, 0.2064], ["O", 0.4063, 0.8929, 0.8284], ["O", 0.2603, 0.6566, 0.542], ["Si", 0.5071, 0.8368, 0.5009], ["O", 0.3392, 0.8541, 0.1812], ["Ge", 0.1462, 0.9127, 0.33], ["Si", 0.9028, 0.9263, 0.3142], ["O", 0.0191, 0.9127, 0.3693], ["O", 0.7409, 0.2291, 0.264], ["O", 0.3533, 0.4975, 0.4513], ["O", 0.6095, 0.3671, 0.1759], ["O", 0.1715, 0.8387, 0.7921], ["O", 0.6306, 0.8508, 0.4807], ["O", 0.1146, 0.2196, 0.9865], ["O", 0.4078, 0.0688, 0.9526], ["Si", 0.6748, 0.6904, 0.7775], ["Ge", 0.4057, 0.1755, 0.8589], ["O", 0.2362, 0.0188, 0.3748], ["O", 0.9245, 0.3296, 0.9986], ["O", 0.0986, 0.7837, 0.574], ["O", 0.3808, 0.118, 0.5182], ["O", 0.0243, 0.3666, 0.5776], ["Si", 0.4379, 0.7922, 0.1303], ["O", 0.7038, 0.4278, 0.363], ["Ge", 0.17, 0.6069, 0.0207], ["O", 0.4633, 0.868, 0.0276], ["Si", 0.8536, 0.8326, 0.7124], ["O", 0.4321, 0.5363, 0.6332], ["O", 0.1208, 0.6187, 0.7354], ["Si", 0.5538, 0.3727, 0.8983], ["O", 0.7526, 0.0501, 0.1456], ["O", 0.7914, 0.4474, 0.7721], ["O", 0.5246, 0.441, 0.7924], ["O", 0.8761, 0.056, 0.3248], ["O", 0.6992, 0.6217, 0.8832], ["Si", 0.9258, 0.9826, 0.8954], ["O", 0.5289, 0.2403, 0.8745], ["O", 0.1413, 0.9308, 0.1922], ["Ge", 0.2177, 0.8544, 0.1133], ["O", 0.7291, 0.6543, 0.2614], ["Si", 0.9438, 0.4586, 0.5257], ["O", 0.4827, 0.4148, 0.9911], ["O", 0.4219, 0.4712, 0.181], ["O", 0.6753, 0.3903, 0.94], ["O", 0.3411, 0.6354, 0.2824], ["O", 0.2325, 0.5311, 0.119], ["Ge", 0.8021, 0.9261, 0.1012], ["Ge", 0.7549, 0.7965, 0.4804], ["Si", 0.5052, 0.4311, 0.6663], ["Ge", 0.3337, 0.9888, 0.4703], ["O", 0.7125, 0.8089, 0.0847], ["Ge", 0.9337, 0.3993, 0.2691], ["O", 0.0105, 0.4745, 0.1765], ["O", 0.9085, 0.9407, 0.7741], ["O", 0.4865, 0.8613, 0.6247], ["O", 0.1139, 0.3116, 0.7739], ["O", 0.9002, 0.8833, 0.1924], ["O", 0.8133, 0.427, 0.2013], ["O", 0.2777, 0.887, 0.5547], ["Ge", 0.4471, 0.7938, 0.7373], ["O", 0.3836, 0.121, 0.7329], ["O", 0.0412, 0.938, 0.942], ["Ge", 0.1448, 0.3443, 0.6433], ["O", 0.4578, 0.7128, 0.4729], ["O", 0.9506, 0.2576, 0.2661]]}, "run_times": ["r²SCAN and HSE06 on the channel's crystal in our DFT code (4 atoms): 11 s on 16 vCPUs (Intel Xeon).", "melt, quench and vibrations of the glass with PET-MAD, 6 runs (114 atoms): 2,387 to 2,602 s each on 4 vCPUs (AMD EPYC).", "r²SCAN relaxation of the glass in our DFT code, 6 runs (114 atoms): 89 to 183 s each on 16 vCPUs (AMD EPYC).", "levels of the glass in our DFT code, once with HSE06 and twice with dielectric-dependent PBE0, 6 runs (114 atoms): 333 to 648 s each on 16 vCPUs (AMD EPYC, Intel Xeon).", "melt and quench of the insulator on the channel with PET-MAD, 10 runs (297 atoms): 989 to 3,298 s each on 16 vCPUs (AMD EPYC, Intel Xeon).", "r²SCAN relaxation of the stack in our DFT code, 10 runs (387 atoms): 531 to 1,775 s each on 16 vCPUs (AMD EPYC, Intel Xeon)."]}